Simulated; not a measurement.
{"property": "adsorption energy", "adsorbate": "C4F6", "adsorbate_name": "hexafluorobutadiene", "adsorbate_formula": "C4F6", "surface": "TiN(111), with a full layer of NH in the places of the next N", "series": ["Adsorption of the fluorocarbons on TiN(111), with a full layer of NH in the places of the next N, changing the carbon frame", "Adsorption of C4F6 on NHx-ended nitrides, changing the nitride", "Adsorption of C4F6 on TiN(111), changing how the surface is ended"], "definition": "The energy of the slab with one adsorbate, less those of the relaxed clean slab and the free adsorbate, so that a negative one means binding. It has no zero-point, thermal or spin–orbit term.", "method": "Plane-wave PAW DFT, with a dipole correction and Gaussian smearing of 0.2 eV, extrapolated to none. r²SCAN+rVV10 relaxed the slabs at a cutoff of 570 eV with a shifted 2×2 mesh, and their energies are single points with a shifted 3×3 mesh. rev-vdW-DF2 and vdW-DF2 each relaxed the lowest structure and its references again, with no search of its own (so a looser form may be lower in it) and with the slab scaled to its own lattice, at 510 eV (570 for vdW-DF2). The free adsorbate is in a box, at Γ with 0.01 eV of smearing, relaxed from a conformer that the learned potential OrbMol chose. The DFT code's cutoffs are the middle of a smooth edge, and its single points have its search for lower electronic states. The slab's runs have no spin.", "slab": "The slab was cut from the bulk crystal, with 7 atomic layers, of which 4 are Ti. The lowest 3 are held at the bulk's places. A held layer of O covers its back. Its cell has 48 Ti, 48 N, 12 H and 12 O, and one adsorbate on one side, which is 1.08 per nm².", "search": "The learned potential PET-MAD with D3 and another learned potential proposed poses from 240 starts and 64 further moves. DFT took a few steps in 10 trials, and went on to relax 4. The search was for the whole molecule, and didn't look for its reactions, whose products may lie much lower. Starts were put in contact, so a barrier may lie between the gas and a structure here.", "known_errors": "This sort of face wasn't checked against measurements. On others r²SCAN+rVV10 mostly bound small adsorbates too strongly, with mean errors of 23% for atoms, radicals and CO on bare metals, 31% for other molecules there and 41% on bare conducting compounds. Against the RPA on its own structures, on Cu, Ru, Mo and TiN, r²SCAN+rVV10 bound molecules more strongly by 0.42 eV on average (44%, in 38 cases), and atoms and radicals by 0.45 eV (12%, in 17). rev-vdW-DF2 did so by 21% and 13%. In 70 random cases, two searches that were at least as thorough as this one differed by over 0.05 eV in five (by up to 1.2 eV, or about 50%), and in a sixth only one of them found a minimum with the molecule whole. So a lower structure is missed in a few per cent or more. In 25 cases, 1.3 to 2 times the area moved the energy by 0.02 eV on average (1%), and 0.19 at most. On ten metallic faces two more held layers moved CO's and O's energies by 0.06 eV on average (2%), and by 0.13 at most.", "notes": ["The full, ordered layer is an idealised ending."], "adsorption_energy_eV": {"r²SCAN+rVV10": -0.49, "rev-vdW-DF2": -0.34, "vdW-DF2": -0.4}, "agreement": "The 3 functionals agree on the sign. They span 0.15 eV, or 31% of r²SCAN+rVV10's value.", "in_r²SCAN+rVV10": {"geometry": {"about": "A bond here is a distance within 0.4 Å of the sum of two covalent radii, or 0.3 Å with H.", "binding": "No atom of it is within bonding distance of the surface, and it has no ordinary hydrogen bond.", "pair_that_comes_nearest_to_a_bond_ang": {"adsorbate C to surface H": 2.63}, "height_of_its_lowest_F_over_the_outermost_N_ang": 3.11, "largest_move_in_the_slab_but_for_H_ang": {"Ti": 0.02}, "shortest_distance_to_its_periodic_images_ang": 5.34}, "parts_of_the_energy_eV": {"straining_the_slab": 0.02, "straining_the_adsorbate": 0.06, "between_its_periodic_images_without_the_slab": 0.0, "joining_the_two_in_those_shapes": -0.57}, "rVV10's_term_within_the_whole_eV": -0.4, "bader_charges_e": {"net_on_the_adsorbate's_atoms": -0.04}, "dipole_of_the_free_adsorbate_debye": 1.0, "work_function_clean_and_covered_eV": [2.49, 2.51], "other_relaxed_structures": [{"binding": "No atom of it is within bonding distance of the surface, and it has no ordinary hydrogen bond.", "energy_from_the_same_zero_eV": -0.45}], "structure": {"about": "In Å, from the slab's nearest atom, with z along the outward normal.", "cell_ang": [[10.347, 0.0, 0.0], [-5.174, 8.961, 0.0], [0.0, 0.0, 31.0]], "adsorbate": ["F 1.67 -5.28 2.10", "C 1.04 -4.13 2.12", "F -0.26 -4.28 2.13", "C 1.68 -2.95 2.13", "F 3.02 -2.99 2.12", "C 1.09 -1.64 2.14", "F -0.26 -1.61 2.11", "C 1.73 -0.47 2.13", "F 1.10 0.68 2.11", "F 3.03 -0.31 2.15"], "nearest_atoms_of_the_slab": ["H 0.00 0.00 0.00", "H 2.77 -4.54 0.00", "H -0.03 -2.99 -0.01", "H 2.78 -1.56 -0.01", "H 0.06 -6.06 0.01", "H 2.69 1.50 0.01", "H 5.25 -3.02 0.01", "H -2.50 -1.53 0.00", "H -2.50 -4.50 0.00", "H 5.26 -0.04 0.01", "H 2.67 -7.50 0.00", "H 0.09 2.95 0.01", "N 0.09 -0.03 -1.01", "N 2.68 -4.51 -1.01", "N 0.09 -3.01 -1.01", "N 2.69 -1.52 -1.02", "N 0.09 -6.00 -1.00", "N 2.68 1.47 -1.01", "N 5.26 -3.01 -1.01", "N -2.50 -1.52 -1.01", "N -2.50 -4.50 -1.01", "N 5.26 -0.02 -1.01"]}}, "as_the_other_functionals_relaxed_it": {"rev-vdW-DF2": {"lattice_longer_by_percent": 0.1, "distance_from_its_C_to_H_ang": 2.68}, "vdW-DF2": {"lattice_longer_by_percent": 2.5, "distance_from_its_C_to_H_ang": 2.77}}, "orbital_levels_from_the_vacuum_eV": {"about": "An empty level within 1.2 eV of the vacuum is left out.", "r²SCAN+rVV10": {"free_adsorbate": {"highest_filled": -6.39, "lowest_empty": -1.8}}}, "runs_below": "They are those on the slab with its adsorbate, and any that ran out of memory. The references' had like inputs, and are left out with their warnings. The first steps were stopped after six on purpose, which the DFT code can call a failure.", "run_times": ["relaxations with a learned potential, and not DFT (130 atoms): 48 s on one shared H100.", "search for poses with the learned potential PET-MAD-S 1.6.0 and D3 (130 atoms): 1,325 s on 16 vCPUs (Intel Xeon).", "r²SCAN+rVV10 first steps from several poses in the DFT code, 3 runs (130 atoms): 528 to 1,227 s each on 8 vCPUs (AMD EPYC, Intel Xeon).", "r²SCAN+rVV10 relaxation, 3 runs (130 atoms): 74 to 145 s each on 8 vCPUs (AMD EPYC).", "run in the DFT code that needed more memory, 2 runs: 398 to 807 s each on 8 vCPUs (AMD EPYC).", "r²SCAN+rVV10 single point (130 atoms): 319 s on 16 vCPUs (AMD EPYC).", "r²SCAN+rVV10 single point, 3 runs (130 atoms): 432 to 729 s each on 8 vCPUs (AMD EPYC).", "rev-vdW-DF2 relaxation (130 atoms): 910 s on 8 vCPUs (Intel Xeon).", "rev-vdW-DF2 single point (130 atoms): 153 s on 8 vCPUs (AMD EPYC).", "vdW-DF2 relaxation (130 atoms): 226 s on 8 vCPUs (AMD EPYC).", "vdW-DF2 single point (130 atoms): 115 s on 16 vCPUs (AMD EPYC)."]}